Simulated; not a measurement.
{"formula": "Ba3MgGe2O8", "space_group": "P-3m1", "property": "large polarons", "method": {"name": "r²SCAN, by Fröhlich's model and Feynman's solution of it, from the band masses, the Born charges and the vibrations at Γ", "program": "dft", "known_error": "In our tests on six simple semiconductors and halides, the electrons' coupling lay within 20% of the value that follows from measurements in five (listed by Devreese, arXiv:cond-mat/0004497) and was half of it in CuCl (whose measured phonon we took from memory), and holes, edges of d or f bands and compounds of Pb, Bi or Po weren't tested."}, "notes": ["The remaining notes are on the crystal's structure and ground state.", "The gap in r²SCAN is typically 20 to 30% too narrow, by our tests."], "caution": "Some of these results are doubtful; see the notes after them.", "values": {"electron_frohlich_coupling": null, "electron_polaron_binding_meV": null, "electron_polaron_mass_m_e": null, "hole_frohlich_coupling": null, "hole_polaron_binding_meV": null, "hole_polaron_mass_m_e": null, "mean_longitudinal_polar_phonon_meV": null}, "structure": {"cell": {"a": 5.728, "c": 7.385}, "sites": [["Ba", "1a", 0, 0, 0], ["Ba", "2d", "1/3", "2/3", 0.3395], ["Mg", "1b", 0, 0, 0.5], ["Ge", "2d", "1/3", "2/3", 0.7715], ["O", "2d", "1/3", "2/3", 0.0041], ["O", "6i", 0.1689, 0.8311, 0.6773]], "relaxed_in": "r²SCAN", "starting_structure": "a calculated one from the Alexandria database"}, "ground_state": {"method": "r²SCAN", "program": "dft", "energy_above_hull_meV_per_atom": 8, "magnetic_order": "none"}, "notes_on_the_results": {"notes": ["A vibration at Γ is imaginary, at 41i cm⁻¹, so the crystal would distort. That vibration's kinetic energy is 52% O and 44% Ba. The model can't be solved with that vibration. ε∞, which doesn't depend on the vibrations, is 3.45."]}, "run_times": {"this_property": ["r²SCAN DFPT Γ-point phonons, permittivity and Born charges with their ground state (14 atoms, 48 k-points, further k-points of its own for the field's response): 24 s on 16 vCPUs (Intel Xeon).", "r²SCAN single point with band energies, 5 runs (14 atoms, 48 k-points): from 6 s (bands at 12 k-points) to 16 s (bands at 56 k-points) on 4 vCPUs, summing to 49 s.", "Together these used 9.7 vCPU-minutes."]}}